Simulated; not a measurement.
{"formula": "Zr2Co2Au", "space_group": "P4/mbm", "property": "plasma frequency and Fermi velocity", "method": {"name": "r²SCAN", "program": "The DFT code and BoltzTraP2 26.3.1", "known_error": "In our tests on 28 metals, its plasma frequencies missed the measured ones by 13% in the median and were mostly too high, most of all in the magnets Fe and FeSn, at 1.7 and 2.6 times the measured."}, "notes": ["BoltzTraP2 interpolated the bands from 540 irreducible k-points. The sums over the Fermi surface are at 300 K, without spin–orbit coupling. The plasma frequency is Drude's, unscreened. All electrons are taken to have one mean free path λ, which isn't calculated. Correlations that make electrons heavier are left out.", "These are the figures of the magnetic order that is given, and can change much with that order.", "The remaining notes are on the crystal's structure and ground state.", "r²SCAN puts the magnetic metals Cr, Fe and Co too low in energy beside many of their compounds, so one that has been made can seem unstable, most of all where that element is among its competing phases.", "r²SCAN can give a metal moments that are too large, or that the real one lacks, and can choose the wrong order."], "structure": {"cell": {"a": 7.044, "c": 3.312}, "sites": [["Zr", "4g", 0.1786, 0.6786, 0], ["Co", "4h", 0.3821, 0.8821, 0.5], ["Au", "2b", 0, 0, 0.5]], "relaxed_in": "r²SCAN", "starting_structure": "a calculated one from the Open Quantum Materials Database"}, "values": {"plasma_frequency_eV": 3.06, "rms_fermi_velocity_1e5_m_per_s": 3.07, "resistivity_times_mean_free_path_1e-16_ohm_m2": 17.1, "lowest_plasma_frequency_eV": 2.92, "highest_plasma_frequency_eV": 3.32, "resistivity_times_mean_free_path_along_best_axis_1e-16_ohm_m2": 15.2, "resistivity_times_mean_free_path_along_worst_axis_1e-16_ohm_m2": 18.3}, "ground_state": {"method": "r²SCAN", "program": "dft", "energy_above_hull_meV_per_atom": 26, "magnetic_order": "antiferromagnetic"}, "notes_on_the_results": {"notes": ["The plasma frequency is 2.92 eV in the ab plane and 3.32 along c, with a root mean square of 3.06. On their own k-mesh, these sums have 0.62 states per eV and atom at the Fermi level.", "The resistivity times λ is 18.3 × 10⁻¹⁶ Ω m² in the ab plane and 15.2 along c, with a harmonic mean of 17.1."]}, "run_times": {"this_property": ["r²SCAN single point with band energies, 5 runs (10 atoms, 500 k-points, spin-polarised): from 20 s (bands at 84 k-points) to 47 s (bands at 320 k-points) on 16 vCPUs (AMD EPYC), summing to 2.9 min.", "BoltzTraP2, band interpolation and Boltzmann transport, 3 runs (10 atoms, 14 bands): from 4 s (84 irreducible k-points) to 6 s (540 irreducible k-points) on 4 vCPUs (AMD EPYC), summing to 14 s.", "Together these used 47 vCPU-minutes."]}}